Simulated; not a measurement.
{"formula": "CrBON", "space_group": "Pmc2_1", "property": "band gap and magnetic moments under pressure", "method": {"name": "r²SCAN, from cells of slightly less and more volume with the shape and atoms relaxed, at 0 K", "program": "dft", "known_error": "In our tests of r²SCAN on nine mostly stiff crystals without moments, the gap's dE/d ln V was on average 1.0 eV from the measured one and its dE/dP 7 meV per GPa, though a soft crystal's error per GPa can be many times that, and those tests say nothing of a magnet's slopes."}, "notes": ["The remaining notes are on the crystal's structure and ground state.", "r²SCAN can choose the wrong magnetic order, or give one to a crystal that really has none."], "caution": "Some of these results are doubtful; see the notes after them.", "structure": {"cell": {"a": 2.653, "b": 5.465, "c": 4.601}, "sites": [["Cr", "2a", 0, 0.1144, 0], ["B", "2b", 0.5, 0.3907, 0.4247], ["O", "2a", 0, 0.255, 0.5251], ["N", "2b", 0.5, 0.3708, 0.0893]], "relaxed_in": "r²SCAN", "starting_structure": "a calculated one from the Open Quantum Materials Database"}, "values": {"gap_slope_with_pressure_meV_per_GPa": null, "gap_slope_with_log_volume_eV": null, "least_direct_gap_slope_with_log_volume_eV": -0.65, "log_moment_slope_with_log_volume": 1.02, "hydrostatic_bulk_modulus_GPa": 179}, "ground_state": {"method": "r²SCAN", "program": "dft", "energy_above_hull_meV_per_atom": 549, "band_gap_eV": 0.8, "magnetic_order": "antiferromagnetic"}, "notes_on_the_results": {"notes": ["With 2% less and more volume (steps of 0.02 in ln V), and the shape and atoms relaxed, in the same magnetic order, the pressure changes by +3.76 and −3.40 GPa, which is a bulk modulus of 179 GPa. Each 1% of volume changes a by 0.31%, b by 0.18% and c by 0.50%.", "The r²SCAN gap changes by −65 meV when squeezed and by +27 meV when stretched. Those make no single slope, as the bottom of the conduction bands moves to another k-point when stretched. The squeezed side alone gives a dE/d ln V of 3.23 eV and the stretched side 1.33, and neither counts as a result.", "The least direct gap changes by +14 meV when squeezed and by −12 meV when stretched, so its dE/d ln V is −0.65 eV and its dE/dP is 3.6 meV per GPa.", "The integral of the spin density's size, which is 0.90 μB per atom, changes by −2.11% when squeezed and by +1.97% when stretched, so d ln m/d ln V is 1.02.", "A slope of under 1 eV in the volume is within the method's error, so even its sign is unsure.", "The remaining notes are on the crystal's structure and ground state.", "Another structure of this formula, one from OQMD in space group Pmc2_1 too but with its atoms arranged differently, lies 227 meV per atom below the crystal.", "Without a U, the gap in r²SCAN of a compound with moments on an open d shell can be several times too narrow."]}, "run_times": {"this_property": ["r²SCAN relaxation in a fixed cell, 6 runs (16 atoms, 294 k-points, spin-polarised): from 14 s (2 steps) to 26 s (6 steps) on 16 vCPUs (AMD EPYC), summing to 2.0 min.", "r²SCAN single point with band energies, 3 runs (16 atoms, 294 k-points, bands at 62 k-points, spin-polarised): 12 to 14 s each on 16 vCPUs (AMD EPYC), summing to 40 s.", "Together these used 43 vCPU-minutes."]}}